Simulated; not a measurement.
{"formula": "Ba2PtSi3", "space_group": "Fmmm", "property": "plasma frequency and Fermi velocity", "method": {"name": "r²SCAN", "program": "The DFT code and BoltzTraP2 26.3.1", "known_error": "In our tests on 28 metals, its plasma frequencies missed the measured ones by 13% in the median and were mostly too high, most of all in the magnets Fe and FeSn, at 1.7 and 2.6 times the measured."}, "notes": ["BoltzTraP2 interpolated the bands from 2178 irreducible k-points. The sums over the Fermi surface are at 300 K, without spin–orbit coupling. The plasma frequency is Drude's, unscreened. All electrons are taken to have one mean free path λ, which isn't calculated. Correlations that make electrons heavier are left out."], "values": {"plasma_frequency_eV": 2.79, "rms_fermi_velocity_1e5_m_per_s": 3.78, "resistivity_times_mean_free_path_1e-16_ohm_m2": 27.7, "lowest_plasma_frequency_eV": 1.43, "highest_plasma_frequency_eV": 3.33, "resistivity_times_mean_free_path_along_best_axis_1e-16_ohm_m2": 19.9, "resistivity_times_mean_free_path_along_worst_axis_1e-16_ohm_m2": 69.9}, "structure": {"cell": {"a": 8.389, "b": 10.077, "c": 14.511}, "sites": [["Ba", "8f", 0.25, 0.25, 0.25], ["Ba", "8h", 0, 0.2475, 0], ["Pt", "8i", 0, 0, 0.167], ["Si", "8i", 0, 0, 0.3329], ["Si", "16n", 0.2494, 0, 0.0837]], "relaxed_in": "r²SCAN", "starting_structure": "a calculated one from the Alexandria database"}, "ground_state": {"method": "r²SCAN", "program": "dft", "energy_above_hull_meV_per_atom": 14, "magnetic_order": "none"}, "notes_on_the_results": {"notes": ["The plasma frequency is 3.33 eV along a, 3.21 along c and 1.43 along b, with a root mean square of 2.79. On their own k-mesh, these sums have 0.54 states per eV and atom at the Fermi level.", "The resistivity times λ is 19.9 × 10⁻¹⁶ Ω m² along a, 22.9 along c and 69.9 along b, with a harmonic mean of 27.7."]}, "run_times": {"this_property": ["r²SCAN single point with band energies, 10 runs (12 atoms, 144 k-points): from 12 s (bands at 129 k-points) to 44 s (bands at 1,089 k-points) on 16 vCPUs (AMD EPYC), summing to 4.3 min.", "BoltzTraP2, band interpolation and Boltzmann transport, 5 runs (12 atoms, 7 bands): from 3 s (48 irreducible k-points) to 26 s (2,178 irreducible k-points) on 4 vCPUs (Intel Xeon), summing to 43 s.", "Together these used 71 vCPU-minutes."]}}